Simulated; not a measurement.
{"formula": "Ag3PuCl8", "space_group": "C2/m", "property": "magnetic ground state among collinear orders", "method": {"name": "r²SCAN+rVV10", "program": "dft", "known_error": "On compounds of Ce, Yb and the actinides in our tests, it told rightly whether a magnet has a net moment or is an antiferromagnet in 29 of 41, and gave moments to 30 of 43 that have no magnetic order."}, "notes": ["The moments are spins alone, and a site's is that within a sphere whose radius is about 0.4 of its atom's shortest bond.", "A label such as Ag1 counts that element's sites, in the structure's order.", "The values with spin–orbit coupling rest on a further run, with no atom moved and the spins started along c. All the others leave it out. A small change in an actinide's spin doesn't show that the coupling matters little.", "The polarisation is averaged over about 0.1 eV.", "A partly filled 5f shell has several states in r²SCAN, and a calculation can end in one that is up to 0.1 eV per atom above the lowest, with another gap and another ranking of the magnetic orders.", "The moments on plutonium are the spins alone, without the orbital moment, which opposes the spin and is usually as large or larger. The real moments on plutonium, and their order, may be quite different, or they may vanish.", "Without a U, r²SCAN+rVV10 can turn an insulating oxide or halide with moments into a metal.", "r²SCAN+rVV10 can give a metal moments that are too large, or that the real one lacks, and can choose the wrong order."], "caution": "Some of these results are doubtful; see the notes after them.", "structure": {"cell": {"a": 12.273, "b": 7.733, "c": 7.333, "beta": 119.76}, "sites": [["Ag", "2a", 0, 0, 0], ["Ag", "4f", 0.25, 0.25, 0.5], ["Pu", "2b", 0, 0.5, 0], ["Cl", "4i", 0.2358, 0, 0.268], ["Cl", "4i", 0.2549, 0, 0.7766], ["Cl", "8j", 0.008, 0.2667, 0.7491]], "relaxed_in": "r²SCAN+rVV10", "starting_structure": "a calculated one from the Alexandria database"}, "values": {"magnetic_order": "ferromagnetic", "kind_of_order_is_decided_in_this_method": true, "net_moment_μB_per_formula_unit": 3.0, "magnetisation_T": 0.12, "site_moments_μB": {"Ag1": -0.12, "Ag2": -0.18, "Pu": 3.9, "Cl1": -0.15, "Cl2": -0.06, "Cl3": -0.06}, "spin_polarisation_at_fermi_level_percent": 100, "whole_band_gap_of_the_insulating_spin_eV": 1.69, "with_spin_orbit": {"sizes_of_spin_moments_μB": {"Ag": 0.15, "Pu": 3.69}, "net_spin_moment_μB_per_formula_unit": 2.86}, "without_it_on_the_same_k_points": {"sizes_of_spin_moments_μB": {"Ag": 0.16, "Pu": 3.9}, "net_spin_moment_μB_per_formula_unit": 3.0}, "list_of_orders": [{"order": "parallel spins", "energy_meV_per_magnetic_atom": 0}, {"order": "spins opposed in all of the Pu–Pu pairs at 7.25 Å and all at 7.33 Å", "energy_meV_per_magnetic_atom": 4.1}, {"order": "spins opposed in all of the Pu–Pu pairs at 7.25 Å and none at 7.33 Å", "energy_meV_per_magnetic_atom": 14.6}, {"order": "spins opposed in half of the Pu–Pu pairs at 7.25 Å and half at 7.33 Å", "energy_meV_per_magnetic_atom": 32}]}, "ground_state": {"method": "r²SCAN+rVV10", "program": "dft", "energy_above_hull_meV_per_atom": 42}, "notes_on_the_results": {"notes": ["By their coarse meshes of k-points, the list's energies can be several meV off.", "The crystal's structure is within 0.1 Å of space group R-3m.", "This is the lowest state found from 18 collinear starts. The list's distances and energies, per Pu, are from rougher runs with fewer k-points, on the structure relaxed from parallel spins. With the two compared states relaxed and with the full k-points, the best other state lies 4.9 meV per Pu higher. The list leaves out further states, from +33 up.", "It is a half-metal, with its gap in the minority spin. r²SCAN puts the filled 5f levels of plutonium too high and the empty ones too low, which can close a gap, and then makes its magnetic order and spin polarisation unreliable."]}}